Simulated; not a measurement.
{"formula": "CsBS3O11", "space_group": "P2_1/c", "property": "orbital make-up of the electronic states", "method": {"name": "r²SCAN, with Löwdin's projections of the states", "program": "our DFT code", "known_error": "In our tests on 61 crystals, our DFT code and VASP agreed within 0.05 eV on a centre and 1 point on a share nine times in ten, but another choice of orbitals often changes a share by 10 to 60% of itself, and typically moves a centre by 0.1 eV, or by 0.3 for an early metal's d and 0.7 for a metal's p."}, "notes": ["Our DFT code projects the states on free atoms' orbitals, made orthogonal by Löwdin's method, and our own script averages over energy, so counts and shares are approximate.", "A shell's centre is the mean energy of the middle 80% of its filled states, over all its element's atoms, and its marks are the means around their 10% and 90% points. Its count includes its share of the bonds, so a formally empty shell has one too.", "Energies are from the valence-band top, and states are counted down to −12 eV, or −17 for Cs 5p. A shell may have gaps between its marks, so its centre is a mean and needn't be a level. Weight in a distant band can pull a mark far out, and the centre too.", "The shares of the highest filled and the lowest empty state are means over any states that are degenerate with them. Those within 0.3 eV can differ, since a flatter band nearby can outweigh that state.", "The empty d shell of Cs isn't projected on, so the other atoms' shares take in part of that weight.", "These states are calculated without spin–orbit coupling, which would split Cs 5p.", "The remaining notes are on the crystal's structure and ground state.", "The gap in r²SCAN is typically 20 to 30% too narrow, by our tests."], "caution": "Some of these results are doubtful; see the notes after them.", "values": {"filled_shells": {"Cs 5p": {"electrons_per_atom": 6.0, "centre_eV": -4.52, "lower_mark_eV": -5.4, "upper_mark_eV": -3.6}, "B 2p": {"electrons_per_atom": 1.1, "centre_eV": -7.52, "lower_mark_eV": -10.1, "upper_mark_eV": -2.9}, "S 3p": {"electrons_per_atom": 1.4, "centre_eV": -6.36, "lower_mark_eV": -10.7, "upper_mark_eV": -2.6}, "O 2p": {"electrons_per_atom": 4.8, "centre_eV": -2.83, "lower_mark_eV": -7.7, "upper_mark_eV": -0.3}}, "shares_within_0.3_eV_of_the_valence_band_top_percent": {"O 2p": 98, "the rest": 2}, "shares_within_0.3_eV_of_the_conduction_band_bottom_percent": {"O 2p": 21, "S 3p": 8, "the rest": 71}, "shares_of_the_highest_filled_state_percent": {"O 2p": 98, "the rest": 2}, "shares_of_the_lowest_empty_state_percent": {"O 2p": 16, "S 3p": 5, "the rest": 79}}, "structure": {"cell": {"a": 10.475, "b": 11.622, "c": 8.333, "beta": 103.55}, "sites": [["Cs", "4e", 0.2426, 0.132, 0.0592], ["B", "4e", 0.324, 0.7224, 0.9372], ["S", "4e", 0.0751, 0.6539, 0.8037], ["S", "4e", 0.2415, 0.5228, 0.0572], ["S", "4e", 0.4541, 0.6624, 0.7053], ["O", "4e", 0.0424, 0.2177, 0.7064], ["O", "4e", 0.0791, 0.57, 0.6802], ["O", "4e", 0.1019, 0.5921, 0.9827], ["O", "4e", 0.1915, 0.736, 0.8269], ["O", "4e", 0.2411, 0.08, 0.4644], ["O", "4e", 0.2464, 0.5173, 0.2284], ["O", "4e", 0.3406, 0.608, 0.0183], ["O", "4e", 0.3357, 0.6848, 0.5571], ["O", "4e", 0.424, 0.7387, 0.8447], ["O", "4e", 0.4277, 0.2083, 0.8265], ["O", "4e", 0.4479, 0.5434, 0.7446]], "relaxed_in": "r²SCAN", "starting_structure": "a calculated one from the Materials Project"}, "ground_state": {"method": "r²SCAN", "program": "our DFT code", "energy_above_hull_meV_per_atom": 0, "magnetic_order": "none"}, "notes_on_the_results": {"notes": ["What a shell has below the lowest energy that is counted, as in the 2s bands of N, O and F, is left out, so its count can be short. That limit may run through a band here, so the marks and centres of B 2p and S 3p may depend on it.", "The highest energy at which Cs 5p holds most of the states is −4.22 eV, with no empty range between that and the next filled states.", "The rest of the states lies in shells that aren't named, such as most elements' outer s, or in no orbital, as between the atoms. At the conduction-band bottom it is so large that the named shells are a poor description. Most metals' empty p shells aren't projected on, so their neighbours' counts and shares take in part of that weight."]}, "run_times": {"this_property": ["Our DFT code, r²SCAN single point with density of states (64 atoms, 3×3×3 k-mesh, 210-point k-mesh for the density of states): 2.7 min on 16 vCPUs (AMD EPYC)."]}}